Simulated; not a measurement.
{"formula": "SrAg3In", "space_group": "Imma", "property": "plasma frequency and Fermi velocity", "method": {"name": "r²SCAN", "program": "The DFT code and BoltzTraP2 26.3.1", "known_error": "In our tests on 28 metals, its plasma frequencies missed the measured ones by 13% in the median and were mostly too high, most of all in the magnets Fe and FeSn, at 1.7 and 2.6 times the measured."}, "notes": ["BoltzTraP2 interpolated the bands from 2533 irreducible k-points. The sums over the Fermi surface are at 300 K, without spin–orbit coupling. The plasma frequency is Drude's, unscreened. All electrons are taken to have one mean free path λ, which isn't calculated. Correlations that make electrons heavier are left out."], "values": {"plasma_frequency_eV": 5.03, "rms_fermi_velocity_1e5_m_per_s": 7.0, "resistivity_times_mean_free_path_1e-16_ohm_m2": 14.9, "lowest_plasma_frequency_eV": 4.78, "highest_plasma_frequency_eV": 5.19, "resistivity_times_mean_free_path_along_best_axis_1e-16_ohm_m2": 14.2, "resistivity_times_mean_free_path_along_worst_axis_1e-16_ohm_m2": 15.8}, "structure": {"cell": {"a": 6.328, "b": 12.522, "c": 6.122}, "sites": [["Sr", "4a", 0, 0, 0], ["Ag", "4c", 0.25, 0.25, 0.25], ["Ag", "8h", 0, 0.108, 0.4979], ["In", "4d", 0.25, 0.25, 0.75]], "relaxed_in": "r²SCAN", "starting_structure": "a calculated one from the Alexandria database"}, "ground_state": {"method": "r²SCAN", "program": "dft", "energy_above_hull_meV_per_atom": 86, "magnetic_order": "none"}, "notes_on_the_results": {"notes": ["The plasma frequency is 5.19 eV along a, 5.11 along b and 4.78 along c, with a root mean square of 5.03. On their own k-mesh, these sums have 0.48 states per eV and atom at the Fermi level.", "The resistivity times λ is 14.2 × 10⁻¹⁶ Ω m² along a, 14.8 along b and 15.8 along c, with a harmonic mean of 14.9."]}, "run_times": {"this_property": ["r²SCAN single point with band energies, 11 runs (10 atoms, 200 k-points): from 10 s (bands at 65 k-points) to 74 s (bands at 320 k-points) on 16 vCPUs, summing to 6.1 min.", "BoltzTraP2, band interpolation and Boltzmann transport, 5 runs (10 atoms, 5 bands): from 7 s (65 irreducible k-points) to 36 s (2,533 irreducible k-points) on 4 vCPUs (Intel Xeon), summing to 72 s.", "Together these used 1.7 vCPU-hours."]}}